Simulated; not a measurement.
{"material": "Pm-3m ScPt(110) on Pm-3m MgAg(110)", "family": "joints between two conductors", "design": {"substrate": "MgAg", "film": "ScPt", "fit": 1}, "method": "One abrupt interface between two stoichiometric slabs in vacuum, at 0 K, with the film strained to the substrate. Indices are on the axes of each space group's standard setting. Each crystal was relaxed beforehand in r²SCAN+rVV10 in VASP. The learned potential PET-MAD ranked its faces and endings, and with D3 chose the arrangement, and but for magnetic metals and some other magnets set the film's thinning and inner displacements and each slab's far face, which DFT holds as they are. r²SCAN+rVV10 in our DFT code (PAW, 480 eV, dipole correction) relaxed up to 6 Å on each side of the interface, and the same atoms of each slab alone, for up to three pairs of endings. The values are those of the pair with the highest work of separation less the cost of its two cuts, which is the potential's less what the bare slabs gain in DFT.", "check_against_measurements": {"summary": "The works were compared with published values for 30 pairs. The 6 pairs of solid elements, whose values rest on estimated surface energies, were 0.27 J/m² off (root mean square), but the 24 of a metal on a carbide, nitride or boride, mostly measured as liquid drops and then raised by 28% (the median by which the solid metals' calculated surface energies exceed their liquids' measured surface tensions), were 1.3 J/m² too high on average, and their differences hardly beat predicting none (1.15 against 1.26 J/m²). The work functions of 41 faces, nearly all of elements, were 0.31 eV off, and 0.11 eV too low on average. Works between other compounds, and the distance, are unchecked. About a fifth of the library was added after this comparison: most of its magnets, ordered alloys and semimetals, every crystal of over 24 atoms, and those with Pr, Nd or a noble gas.", "properties": {"work of separation": {"bar": "missed, with an error in a change of 1.18 J/m², against a bar of 0.45 and 1.44 for predicting no change", "least_change_taken_as_resolved": "1.45 J/m²"}, "contact potential": {"bar": "missed, with an error in a change of 0.41 eV, against a bar of 0.30 and 0.82 for predicting no change", "least_change_taken_as_resolved": "0.45 eV"}}}, "warnings": ["Nothing tests how far the two crystals would react in time, or whether this interface could be grown. Other faces, endings or oxygen contents can give very different values."], "substrate": {"formula": "MgAg", "space_group": "Pm-3m", "lattice_lengths_A": [3.286, 3.286, 3.286], "face": "(110)", "cells_in_the_ending": 1, "outer_planes_before_relaxing": "MgAg, MgAg at 2.3 Å", "on_the_relaxed_bare_face": "each element's outermost atom lies at a depth of 0.0 Å for Mg and 0.2 Å for Ag", "bare_work_function_eV": 4.13}, "film": {"formula": "ScPt", "space_group": "Pm-3m", "lattice_lengths_A": [3.282, 3.282, 3.282], "face": "(110)", "cells_in_the_ending": 1, "outer_planes_before_relaxing": "ScPt, ScPt at 2.3 Å", "on_the_relaxed_bare_face": "each element's outermost atom lies at a depth of 0.0 Å for Sc and 0.3 Å for Pt", "note": "The lattice lengths are the unstrained crystal's, and the bare levels the strained film's.", "bare_work_function_eV": 3.71}, "fit": "2 cells of ScPt(110) on 2 of MgAg(110), with [1-1-1] along [1-11], in 30.5 Å² and 40 atoms; the film is strained by +0.1% and +0.1% in the plane and +0.1% along its normal", "values": {"work_of_separation_J_per_m2": 2.45, "shortest_distance_across_A": 2.81, "contact_potential_eV": -0.42}, "standard_errors": {}, "definitions": {"work_of_separation_J_per_m2": "The energy to part the interface into two relaxed slabs, with the film still strained.", "shortest_distance_across_A": "The shortest distance between an atom of the substrate and one of the film.", "contact_potential_eV": "The film's work function less the substrate's, on the bare faces that join."}, "search": ["the learned potential PET-MAD, with D3's dispersion, relaxed 32 placings, and has a work of separation of 2.71 J/m² for this one", "MgAg ends, before relaxing and in one cell of its face, in MgAg, MgAg at 2.3 Å", "ScPt ends, before relaxing and in one cell of its face, in ScPt, ScPt at 2.3 Å"], "other_endings": [], "bonding": "shortest distance across 2.81 Å (Pt–Mg, the film's atom first); contacts within 1.17 times their covalent radii and 0.7 Å of both atoms' shortest: Pt–Mg 13.1 per nm² at 2.81 Å, Sc–Ag 13.1 per nm² at 2.94 Å, Sc–Mg 13.1 per nm² at 3.24–3.25 Å", "structure": {"cell_A": [[3.286, 4.647, 0.0], [-3.286, 4.647, 0.0], [0.0, 0.0, 34.56]], "symbols": "Mg Ag Mg Ag Mg Ag Mg Ag Mg Ag Mg Ag Mg Ag Mg Ag Mg Ag Mg Ag Sc Pt Sc Pt Sc Pt Sc Pt Sc Pt Sc Pt Sc Pt Sc Pt Sc Pt Sc Pt", "substrate_atoms": 20, "positions_from_the_learned_potential_A": [[-3.28, 4.65, 6.86], [-1.64, 6.97, 7.08], [0.0, 2.32, 9.29], [-1.64, 4.65, 9.22], [0.0, 0.0, 11.56], [1.64, 2.32, 11.56], [0.0, 2.32, 13.84], [-1.64, 4.65, 13.89], [0.0, 0.01, 16.28], [-1.64, 6.98, 16.09], [0.0, 4.65, 6.86], [-1.64, 2.32, 7.08], [0.0, 6.97, 9.29], [1.64, 4.65, 9.22], [-0.0, 4.65, 11.56], [-1.64, 2.32, 11.56], [0.0, 6.97, 13.83], [1.64, 4.65, 13.89], [0.0, 4.65, 16.28], [-1.65, 2.33, 16.09], [0.01, 7.02, 27.7], [1.65, 4.69, 27.44], [0.0, 0.05, 25.36], [1.64, 2.37, 25.4], [0.0, 7.03, 23.07], [1.65, 4.7, 23.07], [0.0, 0.0, 20.78], [1.64, 2.32, 20.77], [0.01, 6.99, 18.52], [1.64, 4.66, 18.53], [0.01, 2.37, 27.7], [-1.64, 4.69, 27.44], [0.0, 4.69, 25.36], [-1.64, 2.37, 25.4], [0.0, 2.38, 23.07], [-1.64, 4.7, 23.07], [0.0, 4.66, 20.78], [-1.64, 2.32, 20.77], [0.0, 2.34, 18.52], [-1.64, 4.66, 18.53]], "relaxed_positions_A": [[-3.28, 4.65, 6.86], [-1.64, 6.97, 7.08], [0.0, 2.32, 9.29], [-1.64, 4.65, 9.22], [0.0, 0.0, 11.56], [1.64, 2.32, 11.56], [0.0, 2.33, 13.83], [-1.64, 4.65, 13.9], [0.0, 0.01, 16.27], [-1.64, 6.98, 16.09], [0.0, 4.65, 6.86], [-1.64, 2.32, 7.08], [0.0, 6.97, 9.29], [1.64, 4.65, 9.22], [0.0, 4.65, 11.56], [-1.64, 2.32, 11.56], [0.0, 6.97, 13.83], [1.64, 4.65, 13.9], [0.0, 4.66, 16.27], [-1.64, 2.33, 16.09], [0.01, 6.96, 27.76], [1.65, 4.63, 27.51], [0.0, -0.01, 25.42], [1.64, 2.31, 25.46], [0.0, 6.97, 23.13], [1.65, 4.64, 23.13], [0.0, 0.02, 20.81], [1.65, 2.36, 20.81], [0.0, 6.97, 18.53], [1.65, 4.64, 18.55], [0.01, 2.31, 27.76], [-1.64, 4.63, 27.51], [0.0, 4.63, 25.42], [-1.64, 2.31, 25.46], [0.0, 2.32, 23.13], [-1.64, 4.64, 23.13], [0.0, 4.66, 20.81], [-1.65, 2.36, 20.81], [0.0, 2.33, 18.53], [-1.64, 4.64, 18.55]], "largest_force_eV_per_A": 0.042}, "run_times": ["structure search with the learned potential PET-MAD and D3 (40 atoms): 82 s on 16 vCPUs (AMD EPYC).", "r²SCAN+rVV10 relaxation of a slab in our DFT code, 3 runs (20 to 40 atoms): 22 to 95 s each on 16 vCPUs (AMD EPYC, Intel Xeon).", "r²SCAN+rVV10 single point of a slab in our DFT code, 3 runs (20 to 40 atoms): 17 to 52 s each on 16 vCPUs (Intel Xeon)."]}